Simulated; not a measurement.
{"formula": "C16H11AgF2N3O2P", "space_group": "P-1", "property": "refractive index and optical absorption", "method": {"name": "r²SCAN+rVV10 by independent particles, moved to HSE06's gap, without excitons, local fields, phonons or spin–orbit coupling", "program": "dft", "known_error": "In our tests on 54 crystals with direct gaps over 1.2 eV, it missed the refractive index measured below the gap by 3% on average, while Abbe numbers were about a quarter too high, and absorption near the edge was often only half the measured."}, "notes": ["Local fields would lower the index and the absorption most for light polarised perpendicular to its chains.", "The onsets share the error of HSE06's gap. In our tests on 80 compounds of Cu or Ag, HSE06 missed the measured gap by 0.35 eV on average, and was usually too narrow.", "Coordinates of k are in the reciprocal axes of the conventional cell.", "The remaining notes are on the crystal's structure and ground state.", "r²SCAN+rVV10 puts Cu's and Ag's filled d levels too high, so such a compound's gap is typically 0.6 to 1.1 eV too narrow, and can close."], "caution": "The crystal's structure or ground state is in some doubt; see the notes after the results.", "structure": {"cell": {"a": 6.984, "b": 8.06, "c": 15.071, "alpha": 101.1, "beta": 88.68, "gamma": 107.06}, "sites": [["Ag", "2i", 0.1359, 0.4323, 0.0512], ["C", "2i", 0.0062, 0.5873, 0.2383], ["C", "2i", 0.0459, 0.7142, 0.7824], ["C", "2i", 0.0737, 0.407, 0.6768], ["C", "2i", 0.1265, 0.7209, 0.6981], ["C", "2i", 0.1427, 0.5641, 0.6433], ["C", "2i", 0.2236, 0.5654, 0.557], ["C", "2i", 0.2587, 0.0431, 0.4921], ["C", "2i", 0.2926, 0.5705, 0.4822], ["C", "2i", 0.279, 0.056, 0.3979], ["C", "2i", 0.3087, 0.2671, 0.8756], ["C", "2i", 0.366, 0.5761, 0.3994], ["C", "2i", 0.4009, 0.572, 0.9014], ["C", "2i", 0.3982, 0.2579, 0.7928], ["C", "2i", 0.4309, 0.5836, 0.3241], ["C", "2i", 0.494, 0.5759, 0.8197], ["C", "2i", 0.4891, 0.4154, 0.7622], ["P", "2i", 0.2551, 0.9471, 0.1023], ["O", "2i", 0.1845, 0.765, 0.0486], ["O", "2i", 0.1997, 0.9962, 0.1966], ["N", "2i", 0.0192, 0.4365, 0.1856], ["N", "2i", 0.2411, 0.0326, 0.5673], ["N", "2i", 0.3063, 0.4205, 0.9287], ["H", "2i", 0.0285, 0.8326, 0.8255], ["H", "2i", 0.0618, 0.7072, 0.2112], ["H", "2i", 0.0846, 0.2831, 0.6372], ["H", "2i", 0.1736, 0.8442, 0.6739], ["H", "2i", 0.1334, 0.039, 0.3668], ["H", "2i", 0.2349, 0.1481, 0.9008], ["H", "2i", 0.379, 0.1853, 0.3915], ["H", "2i", 0.3409, -0.0463, 0.3617], ["H", "2i", 0.3956, 0.6924, 0.9465], ["H", "2i", 0.3932, 0.1311, 0.7513], ["H", "2i", 0.4334, 0.2994, 0.2007], ["F", "2i", 0.2051, 0.0755, 0.0454], ["F", "2i", 0.4902, 1.0159, 0.0972]], "relaxed_in": "r²SCAN+rVV10", "starting_structure": "a measured one from the Crystallography Open Database"}, "values": {"refractive_index_at_long_wavelengths": 1.9, "electronic_permittivity": 3.59, "refractive_index_at_589_nm": 2.03, "refractive_index_at_589_nm_by_polarisation": {"at 21° from a": 1.57, "nearly perpendicular to the ac plane": 1.74, "at 22° from c": 2.62}, "birefringence_at_long_wavelengths": 0.825, "birefringence_at_589_nm": 1.054, "abbe_number": null, "onset_of_direct_absorption_at_1_per_μm_eV": 2.64, "onset_above_band_gap_eV": 0.02, "onset_of_direct_absorption_at_10_per_μm_eV": 2.85, "direct_absorption_at_589_nm_per_μm": 0, "efficiency_of_an_ideal_solar_cell_0.5_μm_thick_by_direct_absorption_percent": 8.1}, "ground_state": {"method": "r²SCAN+rVV10", "program": "dft", "energy_above_hull_meV_per_atom": 346, "magnetic_order": "none"}, "notes_on_the_results": {"notes": ["Every transition is moved up by 1.07 eV, which makes the least direct gap 2.63 eV, as in HSE06. That is also its band gap.", "The transition across r²SCAN+rVV10's least direct gap, at the zone-boundary point k = (0.5, −0.5, 0.5), is weak: its Kane energy 2|p|²/m is 0.07 eV, as a mean over polarisations. The first transition at that point whose mean Kane energy is 1 eV or more lies 0.96 eV higher.", "Some polarisation reaches 1 per μm at 2.63 eV, and at 3.83 eV all of them do, a spread of 1.21 eV. The first polarisation lies at 26° from c and the last nearly perpendicular to the ac plane, 88° apart. In between, the strongest absorption falls back to 0.00 per μm, at 3.33 eV.", "Up to 10 eV, the mean ε₂, smoothed by 0.1 eV, has 6 peaks, of which the lowest in energy and the most prominent are 0.77 at 2.9 eV, 8.4 at 3.7 eV, 4.6 at 5.9 eV and 2.7 at 9.3 eV.", "The mean index rises by 0.1690 from 656 to 486 nm, for an Abbe number of 6.1, which doesn't count, since the crystal absorbs at or near those wavelengths.", "Sunlight (AM1.5G) offers 4.7 mA/cm² above the band gap of 2.63 eV, of which a film 500 nm thick on a mirror, with no reflection at its front, absorbs 3.8. With only the radiative loss of a perfect absorber with that gap, a film's efficiency would be 8.1%.", "The remaining notes are on the crystal's structure and ground state.", "Its volume ends 6% smaller and its cell's a ends 7% shorter than in the measured structure from which it began. The calculation leaves out thermal and zero-point expansion."]}, "run_times": {"this_property": ["HSE06 single point with band energies (72 atoms, 12 k-points, bands at 8 k-points): 40 s on 32 vCPUs (AMD EPYC).", "r²SCAN+rVV10 single point with independent-particle optics (72 atoms, 24 k-points, 12-point k-mesh for the optics, 325 bands, k·p interpolation between the k-points): 88 s on 16 vCPUs (AMD EPYC).", "r²SCAN+rVV10 single point with independent-particle optics (72 atoms, 24 k-points, 1 k-point for the optics, 95 empty bands): 53 s on 16 vCPUs (AMD EPYC).", "Together these used 59 vCPU-minutes."]}}